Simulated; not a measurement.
{"formula": "La5BiSb4", "space_group": "Immm", "property": "orbital make-up of the electronic states", "method": {"name": "r²SCAN+rVV10, with Löwdin's projections of the states", "program": "our DFT code", "known_error": "In our tests on 61 crystals, our DFT code and VASP agreed within 0.05 eV on a centre and 1 point on a share nine times in ten, but another choice of orbitals often changes a share by 10 to 60% of itself, and typically moves a centre by 0.1 eV, or by 0.3 for an early metal's d and 0.7 for a metal's p."}, "notes": ["Our DFT code projects the states on free atoms' orbitals, made orthogonal by Löwdin's method, and our own script averages over energy, so counts and shares are approximate.", "A shell's centre is the mean energy of the middle 80% of its filled states, over all its element's atoms, and its marks are the means around their 10% and 90% points. Its count includes its share of the bonds, so a formally empty shell has one too.", "Energies are from the Fermi level, and states are counted down to −12 eV, or −17 for La 5d, Bi 6s, Bi 6p, Sb 5s and Sb 5p. A shell may have gaps between its marks, so its centre is a mean and needn't be a level. Weight in a distant band can pull a mark far out, and the centre too.", "Densities of states are of both spins, and are converged to about 5%, except beside narrow peaks and in dips. Those at the Fermi level are averaged over about 0.1 eV, so beside a steep edge they take in its tail.", "The rest of the states lies in shells that aren't named, such as most elements' outer s, or in no orbital, as between the atoms. Most metals' empty p shells aren't projected on, so their neighbours' counts and shares take in part of that weight.", "The d shell of La is wide enough to take in part of the neighbours' states, so its weight in the filled states and at the Fermi level can be too high.", "The f shell of La is empty in the free atom, so its count is mixed in from other states, and its weight in the filled states and at the Fermi level depends much on the projection.", "These states are calculated without spin–orbit coupling, which would split Bi 6p and Sb 5p."], "values": {"filled_shells": {"La 5d": {"electrons_per_atom": 1.9, "centre_eV": null, "lower_mark_eV": null, "upper_mark_eV": -0.9}, "La 4f": {"electrons_per_atom": 0.2, "centre_eV": -1.14, "lower_mark_eV": -3.6, "upper_mark_eV": -0.4}, "Bi 6s": {"electrons_per_atom": 1.6, "centre_eV": -10.12, "lower_mark_eV": -10.3, "upper_mark_eV": -9.8}, "Bi 6p": {"electrons_per_atom": 3.7, "centre_eV": -1.54, "lower_mark_eV": -2.6, "upper_mark_eV": -0.7}, "Sb 5s": {"electrons_per_atom": 1.5, "centre_eV": -8.47, "lower_mark_eV": -8.8, "upper_mark_eV": -8.2}, "Sb 5p": {"electrons_per_atom": 3.8, "centre_eV": -1.66, "lower_mark_eV": -2.7, "upper_mark_eV": -0.8}}, "states_at_the_fermi_level_per_eV_per_atom": 0.075, "mean_states_per_eV_per_atom_in_ranges_from_the_fermi_level": {"−1.5 to 0 eV": 0.81, "−0.3 to 0 eV": 0.091, "0 to 0.3 eV": 0.077, "0 to 1.5 eV": 0.34}, "shares_at_the_fermi_level_percent": {"La 5d": 44, "Sb 5p": 32, "La 4f": 12, "Bi 6p": 10, "the rest": 2}, "states_at_the_fermi_level_per_eV_per_atom_of_its_element": {"La 5d": 0.066, "La 4f": 0.018, "Bi 6s": 0.0, "Bi 6p": 0.077, "Sb 5s": 0.0, "Sb 5p": 0.06}}, "structure": {"cell": {"a": 4.631, "b": 6.549, "c": 23.159}, "sites": [["La", "2a", 0, 0, 0], ["La", "4i", 0, 0, 0.1997], ["La", "4i", 0, 0, 0.3982], ["Bi", "2d", 0.5, 0, 0.5], ["Sb", "4j", 0.5, 0, 0.1], ["Sb", "4j", 0.5, 0, 0.2993]], "relaxed_in": "r²SCAN+rVV10", "starting_structure": "a calculated one from the Alexandria database"}, "ground_state": {"method": "r²SCAN+rVV10", "program": "our DFT code", "energy_above_hull_meV_per_atom": 1, "magnetic_order": "none"}, "notes_on_the_results": {"notes": ["Part of La 5d lies far down, among the s bands, which pull its lower mark down to −6.8 eV, and can pull its centre too, which comes out at −1.99 eV, so neither is given as a value.", "Within 1.5 eV of the Fermi level the density of states, per eV and atom and averaged over about 0.1 eV, is highest (2.50) at the lower end of that range. Within 1.5 eV of the Fermi level it is lowest (0.062) at +0.05 eV.", "The remaining notes are on the crystal's structure and ground state.", "Spin–orbit coupling takes the ground state's density of states at the Fermi level from 0.08 to 0.11 per eV per atom."]}, "run_times": {"this_property": ["Our DFT code, r²SCAN+rVV10 single point with density of states (10 atoms, 8×8×8 k-mesh, 15×15×15 k-mesh for the density of states): 2.0 min on 16 vCPUs (AMD EPYC)."]}}